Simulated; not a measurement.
{"material": "amorphous Ta₂O₅ on InGaAs₂", "family": "amorphous insulators on silicon, germanium and other cubic channels", "design": {"channel": "InGaAs2", "host": "Ta", "guest": null, "share": 0.2, "nitrogen": 0}, "what": "band alignment of amorphous Ta₂O₅ and InGaAs₂(001), as the mean of 10 stacks", "method": "A stack is periodic, with two abrupt interfaces on InGaAs₂(001), and has no native oxide, interlayer, hydrogen or fixed charge. Both of the channel's faces end in Ga and In. The insulator has just enough extra anions to take the electrons of the faces' cut bonds. The channel is an unstrained, ordered cell of eight atoms, and not a random alloy. The insulator was melted and quenched between the faces by the learned potential PET-MAD, with every mass set to 25 u, under restraints that keep the channel whole, its back bonds free of anions, the anions apart and the film unpolarised. Then r²SCAN relaxed it for up to about eight steps at one k-point, with the channel's inner planes held, and lined up the two sides by the potentials at their atoms. The insulator's edges are medians over 6 cells of the glass alone, which PET-MAD quenched and r²SCAN relaxed. They are from PBE0 with 1/ε∞ of exact exchange, in one snapshot of PET-MAD's zero-point and 300 K vibrations. The channel's edges are HSE06's at r²SCAN's lattice, with the valence edge raised as spin–orbit coupling raises r²SCAN's. The code is our DFT code, but for the channel's lattice and spin–orbit shift and the glass's ε∞, which are VASP's. The optical permittivity is from r²SCAN in VASP.", "check_against_measurements": {"summary": "This method failed its check, against internal photoemission from one group on 12 channels and photoemission from seven groups on silicon. Between channels, a change in the insulator's conduction edge over the channel's valence edge was 0.68 eV off (root mean square), where 0.5 was allowed and predicting no change gives 0.70. A change of insulator was 0.69 eV off for electrons, against 0.64, and 0.87 for holes, against 0.92. Without silica, both were about twice as far off as predicting no change. Against internal photoemission, the conduction edges of insulators other than silica lay 0.5 eV too low on silicon, on average, and 0.5 eV too high on germanium. Barriers for holes were 0.7 eV too high on average, and Al₂O₃'s and HfO₂'s on silicon 0.9 to 2.3 eV too high. Nine of the alloy channels weren't compared, SiGe among them. The channel's gap, which the barrier for electrons subtracts, is unchecked, as are the density, the permittivity and the bonds.", "properties": {}}, "caveats": ["The potential feels no long-range field, and it sets where the ions near the interface end up, and so the interface's dipole. Melting eight pairs again in r²SCAN moved their mean barriers by up to 0.7 eV, and the standard errors leave that out.", "A stack has a gap if r²SCAN gives it over 0.3 eV at its one k-point. The others are averaged in, and the mean is unsound if they are the majority.", "By our own rule, a cell is partly crystallised if its cations' strongest Bragg peak is over half a perfect crystal's. Glassy ones have 0.15 to 0.4 of it, and some lie between.", "The hybrid's gaps of these glasses can miss those of real films by about 2 eV either way. Silica's is 9.9 eV against a measured 8.9 (Afanas'ev and Stesmans, 2000)."], "percent_of_stacks_with_a_gap": 100.0, "channel_gap_ev": 0.52, "values": {"electron_barrier_ev": 2.095, "hole_barrier_ev": 3.063, "insulator_gap_ev": 5.679, "density_g_cm3": 6.855, "optical_permittivity": 3.909}, "standard_errors_of_sampling": {"electron_barrier_ev": 0.076, "hole_barrier_ev": 0.085, "insulator_gap_ev": 0.109, "density_g_cm3": 0.17, "optical_permittivity": 0.118}, "standard_deviation_between_stacks_ev": 0.179, "with_the_glass_edges_from": {"r2scan": {"electron_barrier_ev": 1.374, "hole_barrier_ev": 2.118}, "hse06": {"electron_barrier_ev": 1.753, "hole_barrier_ev": 2.795}, "dielectric_dependent_pbe0_at_rest": {"electron_barrier_ev": 2.138, "hole_barrier_ev": 3.222}}, "partly_crystallised_but_counted_with_the_rest": {"stacks": "0 of 10", "cells_of_the_glass": "0 of 6"}, "definitions": "The barrier for holes is the channel's valence edge less the insulator's, and that for electrons is the insulator's conduction edge less the channel's. By our own rule, the glass's valence edge passes over one filled level for every 20 anions, which in oxides usually puts it 0.2 to 0.7 eV under the highest, and with nitrogen can put it further. Its conduction edge passes over up to as many empty levels that are spread over fewer than ten atoms.", "run_times": ["r²SCAN and HSE06 on the channel's crystal in our DFT code (8 atoms): 279 s on 16 vCPUs (AMD EPYC).", "melt, quench and vibrations of the glass with PET-MAD, 6 runs (98 atoms): 900 to 1,981 s each on 4 vCPUs (AMD EPYC, Intel Xeon).", "r²SCAN relaxation of the glass in our DFT code, 6 runs (98 atoms): 135 to 507 s each on 16 vCPUs (AMD EPYC, Intel Xeon).", "levels of the glass in our DFT code, once with HSE06 and twice with dielectric-dependent PBE0, 6 runs (98 atoms): 205 to 414 s each on 16 vCPUs (AMD EPYC).", "melt and quench of the insulator on the channel with PET-MAD, 10 runs (233 atoms): 737 to 1,172 s each on 16 vCPUs (AMD EPYC, Intel Xeon).", "r²SCAN relaxation of the stack in our DFT code, 10 runs (233 atoms): 228 to 781 s each on 16 vCPUs (AMD EPYC, Intel Xeon)."]}